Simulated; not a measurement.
{"material": "amorphous SiO₂/largely crystalline HfO₂ with an oxide layer of 75% Te and 25% Ga", "family": "dipole layers between amorphous silica and largely crystalline hafnia", "design": {"dopant": "Ga", "codopant": "Te", "share": 75}, "added_cations_1e14_per_cm2": {"Ga": 1.81, "Te": 5.44}, "method": "Learned potentials made this structure. NEP89 quenched the two films, and PET-MAD relaxed them, and then, with every mass set to 25 u, melted the middle of the stack at 5000 K, held it at 3200 K for 4.5 ps, cooled it to 1400 K in 9 ps and then to 100 K, and relaxed it. r²SCAN at 500 eV (PAW, Γ point, dipole correction) then relaxed it for up to 12 steps, towards 0.12 eV/Å. Atoms tagged 0 stayed where the potentials put them, and those tagged 2 moved as one body. The undoped stacks' and crystalline oxides' values were calculated beforehand in the DFT code, with the same PAW files. A threshold shift is the vacuum step of a blank, which is the same stack with a layer of HfO₂, less this stack's.", "check_against_measurements": "This method missed its check: for six elements, differences between mean shifts were 0.32 V off, where 0.25 was allowed and predicting no change gives 0.44. That supports a large change's direction, and not its size. The other quantities are unchecked. No measured shift was compared for Ga. No measured shift was compared for Te.", "limits": "There is no silicon channel, gate metal or fixed charge, and the layer was put at the interface by hand. The potentials have no explicit long-range electrostatics. PET-MAD's energies favour large dipoles more than r²SCAN's do, so it probably exaggerates differences between layers. The slab's free faces can set its gap. The melt's height is fixed by an assumed volume for each oxide, which the added thickness mostly repeats.", "note": "This is one small glass. Its step scatters from glass to glass by 0.6 to 1.2 V, depending on the layer, so only the mean of many is a prediction. A state's shares are as the DFT code divides it among the atoms, and another division would give other shares.", "zero_of_the_shifts": "The blank only adds HfO₂ to HfO₂, which should shift nothing, yet its vacuum step lies 0.26 ± 0.05 V from that of the stack with no layer, for an unknown cause. So the zero of these shifts is unsure by about that much, and those from the blank were mostly more negative than the measured ones.", "threshold_shift_of_all_cells_V": {"mean": -0.64, "standard_error": 0.068, "cells": 127, "mean_from_the_stack_with_no_layer": -0.374}, "r2SCAN": {"vacuum_step_hafnia_less_silica_eV": -1.517, "slab_gap_eV": 3.118, "highest_filled_state_shares": {"O": 0.8, "Si": 0.0, "Hf": 0.02, "Te": 0.18, "Ga": 0.0}, "lowest_empty_state_shares": {"O": 0.43, "Si": 0.0, "Hf": 0.05, "Te": 0.51, "Ga": 0.01}, "threshold_shift_V": -0.407, "largest_force_left_eV_per_angstrom": 0.07, "dopants": {"Ga": {"effective_coordination_number": 3.93, "oxygen_bond_angstrom": 1.831, "share_of_its_oxygens_on_Si": 0.62, "share_of_its_oxygens_on_Hf": 0.12}, "Te": {"effective_coordination_number": 3.25, "oxygen_bond_angstrom": 1.912, "share_of_its_oxygens_on_Si": 0.07, "share_of_its_oxygens_on_Hf": 0.47}}, "Si_O_Si_bridges": 44, "oxygens_on_one_Si": 8, "O_O_bonds": 0}, "structure_from_the_learned_potentials": {"cell_angstrom": [10.5, 10.5, 30.0], "elements": "O O O O O Si O Si O O O O Si O Si O Si O Si O O O O Si O Si Si Si O Si O O O Si O Si Si O Si Si O O Si O O Si O Si O O O O O O O Si Si O O O O Si O O O O O O Si O O Si O O O O Hf O Hf Hf Hf Hf O O O O O O O Hf O O O O O O Hf O Hf Hf O O O O O O Hf O O O O Hf O Hf O O O Hf O Hf O O O O Hf O O O O O Hf Hf Hf O O Hf Hf O O Hf O Hf Hf Hf O O O O O O O O Te O O Ga O Te O Te Te Te Te O O Ga O", "tags": "11101000101010011001111111101001000111111101001000110011101000000100001011211122222121222121112122121111212211212121222222112212221211111211211211111111111111111111111", "positions_angstrom": [[4.107, 1.86, 10.514], [2.484, 7.793, 10.185], [5.654, 6.028, 11.666], [7.817, 4.798, 8.214], [10.244, 4.055, 12.421], [1.522, 1.25, 6.463], [5.402, 3.393, 7.957], [4.64, 0.647, 6.594], [6.118, 10.349, 13.21], [2.52, 8.545, 5.643], [4.061, 4.716, 9.984], [1.077, 5.396, 6.943], [4.502, 0.489, 9.707], [9.558, 6.74, 8.175], [8.636, 4.002, 7.057], [9.624, 0.865, 9.565], [2.866, 7.774, 11.783], [3.071, 0.876, 6.349], [10.462, 2.067, 8.816], [4.086, 8.725, 12.173], [1.681, 8.364, 12.743], [7.527, 6.738, 9.899], [3.692, 1.233, 13.087], [9.592, 5.406, 11.794], [10.31, 1.436, 12.042], [7.295, 9.373, 17.51], [6.668, 9.891, 11.777], [1.106, 8.886, 6.36], [8.1, 5.808, 12.309], [4.436, 5.568, 5.962], [0.708, 10.421, 5.9], [0.553, 2.957, 10.028], [4.964, 9.688, 5.96], [10.241, 6.297, 6.755], [1.336, 2.779, 5.857], [0.075, 8.24, 12.56], [4.299, 5.172, 11.517], [10.145, 9.356, 11.44], [3.598, 2.375, 11.988], [9.53, 0.327, 11.113], [3.143, 6.172, 12.066], [9.514, 5.062, 10.221], [2.011, 4.146, 6.49], [10.465, 6.731, 11.973], [1.316, 8.785, 7.987], [4.153, 4.334, 8.441], [2.064, 2.901, 12.07], [5.995, 3.208, 6.432], [0.04, 7.7, 5.977], [4.352, 5.691, 7.582], [7.438, 8.063, 18.536], [7.987, 0.28, 11.505], [7.597, 3.036, 6.327], [9.241, 5.176, 6.088], [3.092, 10.186, 9.57], [0.535, 2.837, 11.634], [7.064, 6.758, 11.449], [9.753, 3.099, 7.798], [7.064, 8.302, 11.87], [5.626, 4.54, 5.568], [3.855, 8.33, 7.882], [4.02, 8.399, 6.252], [4.667, 7.1, 5.516], [5.421, 1.825, 5.828], [1.115, 1.322, 8.008], [5.668, 10.214, 10.519], [2.792, 3.655, 7.843], [5.012, 0.698, 8.178], [2.661, 8.774, 8.904], [3.067, 4.83, 5.448], [4.42, 3.771, 12.355], [8.626, 5.834, 9.143], [3.953, 0.248, 18.913], [5.662, 3.051, 20.656], [2.196, 2.046, 24.551], [3.977, 5.524, 19.036], [3.985, 9.459, 20.424], [7.46, 2.605, 19.016], [7.446, 8.444, 24.124], [2.194, 5.858, 23.029], [0.445, 8.445, 24.127], [0.446, 3.194, 24.126], [7.446, 6.971, 22.736], [9.093, 0.331, 20.839], [0.445, 9.696, 22.542], [0.442, 0.204, 18.991], [0.446, 1.723, 22.736], [5.696, 7.299, 24.55], [0.446, 4.446, 22.544], [5.67, 6.688, 19.194], [9.193, 9.738, 24.497], [5.779, 8.253, 20.567], [2.068, 5.571, 20.802], [5.8, 1.681, 17.036], [9.194, 2.046, 24.55], [9.234, 3.045, 20.686], [3.946, 8.444, 24.127], [7.444, 1.721, 22.736], [5.596, 1.648, 19.118], [5.695, 5.858, 23.028], [7.434, 5.559, 18.975], [2.171, 3.016, 20.67], [5.716, 5.559, 20.906], [9.077, 8.279, 20.582], [2.195, 7.297, 24.552], [8.385, 9.336, 16.37], [5.694, 0.608, 23.026], [9.195, 7.297, 24.552], [5.76, 0.337, 20.823], [2.279, 8.337, 20.69], [3.943, 4.444, 22.545], [0.469, 9.365, 20.434], [7.445, 9.695, 22.54], [2.32, 6.877, 19.233], [3.943, 9.694, 22.543], [9.818, 8.381, 13.96], [2.193, 9.739, 24.5], [2.194, 0.609, 23.027], [0.446, 6.972, 22.737], [9.195, 0.609, 23.025], [5.695, 2.048, 24.551], [5.694, 4.49, 24.502], [5.362, 6.772, 16.953], [9.294, 5.601, 20.813], [7.445, 3.193, 24.127], [3.945, 1.722, 22.737], [0.467, 7.795, 19.083], [3.945, 6.97, 22.74], [7.443, 4.445, 22.543], [2.192, 4.489, 24.503], [7.447, 4.109, 20.425], [9.195, 5.858, 23.028], [7.433, 9.446, 20.491], [9.229, 4.2, 16.244], [9.18, 1.483, 17.042], [2.19, 1.524, 19.127], [3.915, 4.112, 20.447], [9.195, 4.487, 24.5], [2.227, 0.328, 20.871], [9.284, 1.591, 19.139], [5.696, 9.739, 24.5], [0.446, 4.104, 20.417], [9.162, 6.813, 19.156], [3.945, 3.193, 24.128], [7.509, 6.757, 15.031], [4.826, 7.952, 14.79], [1.447, 9.241, 16.407], [2.192, 1.494, 16.969], [3.721, 10.218, 15.203], [3.905, 2.759, 18.881], [5.787, 9.486, 16.93], [7.502, 2.299, 14.787], [0.546, 5.481, 16.706], [0.469, 2.721, 18.872], [6.116, 4.339, 16.216], [8.917, 7.898, 15.424], [3.996, 8.022, 18.87], [1.81, 0.313, 15.573], [9.698, 6.844, 16.813], [9.289, 2.497, 15.514], [5.731, 2.636, 15.488], [5.78, 6.145, 15.171], [4.171, 8.573, 16.486], [0.173, 5.283, 18.612], [2.081, 6.49, 17.195], [4.352, 10.043, 13.398], [7.45, 0.037, 18.678]]}, "structure_after_r2SCAN": {"cell_angstrom": [10.5, 10.5, 30.0], "elements": "O O O O O Si O Si O O O O Si O Si O Si O Si O O O O Si O Si Si Si O Si O O O Si O Si Si O Si Si O O Si O O Si O Si O O O O O O O Si Si O O O O Si O O O O O O Si O O Si O O O O Hf O Hf Hf Hf Hf O O O O O O O Hf O O O O O O Hf O Hf Hf O O O O O O Hf O O O O Hf O Hf O O O Hf O Hf O O O O Hf O O O O O Hf Hf Hf O O Hf Hf O O Hf O Hf Hf Hf O O O O O O O O Te O O Ga O Te O Te Te Te Te O O Ga O", "tags": "11101000101010011001111111101001000111111101001000110011101000000100001011211122222121222121112122121111212211212121222222112212221211111211211211111111111111111111111", "positions_angstrom": [[4.098, 1.873, 10.488], [2.481, 7.773, 10.168], [5.69, 6.005, 11.653], [7.817, 4.798, 8.214], [10.253, 4.054, 12.406], [1.522, 1.25, 6.463], [5.402, 3.393, 7.957], [4.64, 0.647, 6.594], [6.126, 10.376, 13.199], [2.52, 8.545, 5.643], [4.064, 4.717, 9.983], [1.077, 5.396, 6.943], [4.504, 0.492, 9.704], [9.558, 6.74, 8.175], [8.636, 4.002, 7.057], [9.616, 0.877, 9.56], [2.894, 7.765, 11.756], [3.071, 0.876, 6.349], [10.462, 2.067, 8.816], [4.108, 8.733, 12.103], [1.715, 8.345, 12.729], [7.547, 6.756, 9.899], [3.7, 1.226, 13.049], [9.611, 5.406, 11.77], [10.34, 1.427, 12.03], [7.297, 9.33, 17.359], [6.685, 9.902, 11.773], [1.106, 8.886, 6.36], [8.134, 5.831, 12.3], [4.436, 5.568, 5.962], [0.708, 10.421, 5.9], [0.566, 2.956, 10.021], [4.964, 9.688, 5.96], [10.241, 6.297, 6.755], [1.336, 2.779, 5.857], [0.116, 8.234, 12.493], [4.325, 5.167, 11.51], [10.212, 9.352, 11.369], [3.603, 2.379, 11.965], [9.562, 0.318, 11.097], [3.18, 6.171, 12.068], [9.504, 5.039, 10.208], [2.011, 4.146, 6.49], [10.511, 6.719, 11.915], [1.316, 8.785, 7.987], [4.153, 4.334, 8.441], [2.075, 2.92, 12.071], [5.995, 3.208, 6.432], [0.04, 7.7, 5.977], [4.352, 5.691, 7.582], [7.49, 8.018, 18.364], [8.028, 0.252, 11.515], [7.597, 3.036, 6.327], [9.241, 5.176, 6.088], [3.098, 10.18, 9.58], [0.55, 2.835, 11.624], [7.083, 6.77, 11.446], [9.753, 3.099, 7.798], [7.053, 8.308, 11.878], [5.626, 4.54, 5.568], [3.855, 8.33, 7.882], [4.02, 8.399, 6.252], [4.667, 7.1, 5.516], [5.421, 1.825, 5.828], [1.115, 1.322, 8.008], [5.693, 10.25, 10.514], [2.792, 3.655, 7.843], [5.012, 0.698, 8.178], [2.661, 8.774, 8.904], [3.067, 4.83, 5.448], [4.439, 3.764, 12.342], [8.626, 5.834, 9.143], [4.011, 0.199, 18.754], [5.724, 2.993, 20.483], [2.258, 1.983, 24.388], [4.034, 5.475, 18.882], [4.045, 9.408, 20.262], [7.529, 2.562, 18.852], [7.508, 8.38, 23.96], [2.257, 5.794, 22.865], [0.508, 8.381, 23.963], [0.508, 3.13, 23.963], [7.508, 6.907, 22.572], [9.147, 0.274, 20.676], [0.507, 9.632, 22.378], [0.502, 0.162, 18.849], [0.509, 1.659, 22.573], [5.759, 7.235, 24.387], [0.508, 4.382, 22.38], [5.728, 6.63, 19.039], [9.256, 9.674, 24.334], [5.842, 8.195, 20.406], [2.132, 5.511, 20.65], [5.869, 1.656, 16.858], [9.257, 1.983, 24.386], [9.302, 2.991, 20.533], [4.009, 8.38, 23.964], [7.507, 1.658, 22.572], [5.66, 1.6, 18.946], [5.757, 5.794, 22.865], [7.496, 5.517, 18.823], [2.233, 2.955, 20.513], [5.777, 5.496, 20.742], [9.119, 8.222, 20.417], [2.258, 7.234, 24.389], [8.357, 9.323, 16.192], [5.757, 0.545, 22.862], [9.258, 7.233, 24.388], [5.818, 0.285, 20.663], [2.342, 8.278, 20.536], [4.006, 4.38, 22.382], [0.524, 9.314, 20.277], [7.507, 9.631, 22.377], [2.367, 6.822, 19.089], [4.006, 9.63, 22.379], [9.822, 8.398, 13.863], [2.255, 9.675, 24.337], [2.257, 0.545, 22.863], [0.508, 6.908, 22.574], [9.258, 0.545, 22.862], [5.758, 1.984, 24.387], [5.757, 4.426, 24.339], [5.398, 6.704, 16.806], [9.365, 5.545, 20.641], [7.508, 3.13, 23.963], [4.008, 1.658, 22.574], [0.526, 7.762, 18.942], [4.007, 6.907, 22.576], [7.506, 4.381, 22.38], [2.255, 4.425, 24.34], [7.512, 4.053, 20.259], [9.258, 5.794, 22.864], [7.484, 9.4, 20.333], [9.351, 4.133, 16.294], [9.272, 1.393, 16.897], [2.251, 1.475, 18.969], [3.975, 4.053, 20.281], [9.257, 4.423, 24.336], [2.29, 0.267, 20.706], [9.353, 1.549, 18.994], [5.758, 9.676, 24.336], [0.512, 4.052, 20.255], [9.223, 6.769, 18.999], [4.008, 3.13, 23.964], [7.57, 6.673, 14.978], [4.896, 7.906, 14.668], [1.404, 9.164, 16.337], [2.205, 1.409, 16.825], [3.682, 10.124, 15.115], [3.964, 2.712, 18.711], [5.77, 9.423, 16.829], [7.676, 2.373, 14.688], [0.621, 5.487, 16.547], [0.528, 2.686, 18.708], [6.124, 4.279, 16.033], [8.943, 7.867, 15.322], [4.049, 7.972, 18.711], [1.776, 0.2, 15.478], [9.764, 6.83, 16.689], [9.443, 2.494, 15.448], [5.856, 2.569, 15.293], [5.83, 6.095, 15.028], [4.196, 8.469, 16.361], [0.307, 5.27, 18.453], [2.161, 6.468, 17.031], [4.362, 10.031, 13.346], [7.464, -0.004, 18.516]]}, "run_times": ["melt and quench of 2 cells with the learned potential PET-MAD, 64 runs (167 atoms): 2,304 to 5,700 s each on 4 vCPUs (AMD EPYC, Intel Xeon).", "r²SCAN relaxation, 128 runs (167 atoms): 124 to 1,288 s each on 16 vCPUs (AMD EPYC, Intel Xeon).", "HSE06 single point, 3 runs (167 atoms): 437 to 602 s each on 16 vCPUs (AMD EPYC)."]}